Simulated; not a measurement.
{"formula": "MgIn2SnO6", "space_group": "R3", "property": "infrared spectrum", "method": {"name": "r²SCAN, from the harmonic vibrations at Γ and the Born charges", "program": "dft", "known_error": "In our tests of r²SCAN on 200 measured infrared and Raman lines of 41 crystals, half of the frequencies were within 1.6% and nine in ten within 7%, soft ones worst, but no intensity was compared with a measurement."}, "notes": ["By symmetry, the optical modes are 9A + 9E, seen in both Raman and infrared spectra.", "Only a few kinds of bond are examined in naming a mode's motion, so it may also stretch others.", "The lines are at their harmonic, transverse frequencies. Stability away from Γ wasn't calculated. Intensities are areas, averaged over directions and for a mole of the formula as it's written. A relative one has the largest as 100. Brackets give the direction of the field that is absorbed. Only the main shares of the kinetic energy are given.", "The values leave out spin–orbit coupling.", "The remaining notes are on the crystal's structure and ground state.", "The gap in r²SCAN is typically 20 to 30% too narrow, by our tests."], "values": {"infrared_active_lines": 18, "strongest_line_cm-1": 458, "its_intensity_km_per_mol": 2096, "total_intensity_km_per_mol": 6660, "highest_polar_longitudinal_frequency_cm-1": 659, "lines": [{"frequency_cm-1": 139, "symmetry": "A (∥ c)", "relative_intensity": 0, "raman_active": true, "kinetic_energy": "In 74%, Sn 21%"}, {"frequency_cm-1": 176, "symmetry": "E (⊥ c)", "relative_intensity": 0, "raman_active": true, "kinetic_energy": "In 83%"}, {"frequency_cm-1": 199, "symmetry": "A (∥ c)", "relative_intensity": 8, "raman_active": true, "kinetic_energy": "In 58%, Sn 18%"}, {"frequency_cm-1": 217, "symmetry": "E (⊥ c)", "relative_intensity": 4, "raman_active": true, "kinetic_energy": "In 48%, Sn 39%"}, {"frequency_cm-1": 275, "symmetry": "E (⊥ c)", "relative_intensity": 2, "raman_active": true, "kinetic_energy": "O 90%"}, {"frequency_cm-1": 291, "symmetry": "A (∥ c)", "relative_intensity": 54, "raman_active": true, "kinetic_energy": "O 63%, Mg 28%"}, {"frequency_cm-1": 305, "symmetry": "E (⊥ c)", "relative_intensity": 18, "raman_active": true, "kinetic_energy": "O 56%, Mg 29%"}, {"frequency_cm-1": 321, "symmetry": "A (∥ c)", "relative_intensity": 1, "raman_active": true, "kinetic_energy": "Mg 53%, Sn 22%"}, {"frequency_cm-1": 326, "symmetry": "E (⊥ c)", "relative_intensity": 35, "raman_active": true, "kinetic_energy": "O 50%, Mg 45%"}, {"frequency_cm-1": 396, "symmetry": "A (∥ c)", "relative_intensity": 0, "raman_active": true, "kinetic_energy": "O 99%"}, {"frequency_cm-1": 406, "symmetry": "E (⊥ c)", "relative_intensity": 41, "raman_active": true, "kinetic_energy": "O 89%"}, {"frequency_cm-1": 458, "symmetry": "E (⊥ c)", "relative_intensity": 100, "raman_active": true, "kinetic_energy": "O 87%", "motion": "stretches Sn–O and Mg–O"}, {"frequency_cm-1": 471, "symmetry": "A (∥ c)", "relative_intensity": 29, "raman_active": true, "kinetic_energy": "O 97%"}, {"frequency_cm-1": 508, "symmetry": "E (⊥ c)", "relative_intensity": 8, "raman_active": true, "kinetic_energy": "O 97%"}, {"frequency_cm-1": 523, "symmetry": "A (∥ c)", "relative_intensity": 10, "raman_active": true, "kinetic_energy": "O 96%", "motion": "stretches Sn–O and Mg–O"}, {"frequency_cm-1": 581, "symmetry": "A (∥ c)", "relative_intensity": 0, "raman_active": true, "kinetic_energy": "O 99%"}, {"frequency_cm-1": 609, "symmetry": "E (⊥ c)", "relative_intensity": 6, "raman_active": true, "kinetic_energy": "O 97%", "motion": "stretches Sn–O"}, {"frequency_cm-1": 636, "symmetry": "A (∥ c)", "relative_intensity": 1, "raman_active": true, "kinetic_energy": "O 99%", "motion": "stretches Sn–O"}]}, "structure": {"cell": {"a": 5.382, "c": 14.298}, "sites": [["Mg", "3a", 0, 0, 0], ["In", "3a", 0, 0, 0.2148], ["In", "3a", 0, 0, 0.7151], ["Sn", "3a", 0, 0, 0.5041], ["O", "9b", 0.0169, 0.7134, 0.6021], ["O", "9b", 0.0214, 0.3772, 0.7702]], "relaxed_in": "r²SCAN", "starting_structure": "a calculated one from the Alexandria database"}, "ground_state": {"method": "r²SCAN", "program": "dft", "energy_above_hull_meV_per_atom": 19, "magnetic_order": "none"}, "notes_on_the_results": {"notes": ["The Born charges, as means over directions and each element's atoms, are 2.22 for Mg, 3.33 for In, 3.88 for Sn and −2.13 for O. A line's dipole needn't follow from the mean Born charges, since their principal values run from −2.65 to −1.61 for O."]}, "run_times": {"this_property": ["r²SCAN DFPT Γ-point phonons, permittivity and Born charges with their ground state (10 atoms, 5×5×5 k-mesh, further k-points of its own for the field's response): 22 s on 16 vCPUs (AMD EPYC)."]}}